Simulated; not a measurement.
{"formula": "Zr2TaNi", "space_group": "P4/mmm", "property": "relaxed structure and formation energy", "method": {"name": "r²SCAN", "program": "dft", "known_error": "On alloys and other crystals with few anions or none in our tests, it missed measured formation enthalpies by 0.05 eV per atom and volumes by 1.5% on average. Its competing phases and elements may have used any of our builds. Put on one zero, their energies agreed within 0.13 meV per atom in nine of ten, but about one magnetic run in fifty ended in another state."}, "notes": ["A learned potential took the relaxation's first steps, and DFT finished it. No distortion of lower symmetry was looked for, except any that an order of spins or orbitals brings, so the crystal may be unstable against one.", "The values with spin–orbit coupling rest on a further run, with no atom moved. All the others leave it out.", "The hull is built from a list of measured and predicted phases of these elements, in the same method. Most of those were relaxed by a learned potential and then loosely by DFT, which in a few left the potential's cell as it was.", "In our tests the cohesive energies of 22 transition metals missed by 0.4 eV per atom on average, and a compound carries its elements' errors in proportion.", "The states at the Fermi level are averaged over about 0.1 eV.", "The formation energy is relative to ω-Zr (lower in r²SCAN than its usual form), bcc Ta and ferromagnetic fcc Ni.", "Our list of phases has no other structure of this formula, so none was compared."], "values": {"formation_energy_eV_per_atom": -0.102, "energy_above_hull_meV_per_atom": 129, "cohesive_energy_eV_per_atom": 6.1, "band_gap_eV": 0.0, "states_at_fermi_level_per_eV_per_atom": 0.74, "unenhanced_sommerfeld_coefficient_mJ_per_K2_per_mol_of_atoms": 1.75, "density_g_per_cm3": 9.51, "volume_Å3_per_atom": 18.42, "magnetic_order": "none", "formation_energy_with_spin_orbit_eV_per_atom": -0.107, "band_gap_with_spin_orbit_eV": 0.0, "states_at_fermi_level_with_spin_orbit_per_eV_per_atom": 0.71, "dimensions_of_bonding": 3, "is_polar": false, "nearest_neighbours_Å": {"Zr–Ni": 2.78, "Zr–Ta": 3.05}, "neighbours": {"Zr": "4 Ni at 2.78 Å, 4 Ta at 3.05 Å and 5 Zr (4 at 3.11 and 1 at 3.39 Å)", "Ta": "8 Zr at 3.05 Å and 4 Ta at 3.11 Å [cuboctahedron]", "Ni": "8 Zr at 2.78 Å and 4 Ni at 3.11 Å"}, "shortest_distances_of_other_pairs_Å": {"Ta–Ni": 3.81}, "lowest_mixture_of_other_formulas": [{"formula": "Zr2Ni", "space_group": "I4/mcm", "share_of_atoms": 0.75, "formation_energy_eV_per_atom": -0.305, "structure_is_from": "the Materials Project"}, {"formula": "Ta", "space_group": "P-42_1m", "share_of_atoms": 0.25, "formation_energy_eV_per_atom": -0.01, "lies_below_the_elements_reference": true, "structure_is_from": "the Materials Project"}], "energy_above_that_mixture_meV_per_atom": 129}, "structure": {"cell": {"a": 3.109, "c": 7.621}, "sites": [["Zr", "2g", 0, 0, 0.2778], ["Ta", "1c", 0.5, 0.5, 0], ["Ni", "1d", 0.5, 0.5, 0.5]], "relaxed_in": "r²SCAN", "before_relaxation": {"source": "a calculated one from the Alexandria database", "space_group": "P4/mmm", "cell": {"a": 3.213, "c": 7.237}, "sites": [["Zr", "2g", 0, 0, 0.2706], ["Ta", "1c", 0.5, 0.5, 0], ["Ni", "1d", 0.5, 0.5, 0.5]]}}, "notes_on_the_results": {"notes": ["No lower state came from starting with parallel or opposed spins."]}, "run_times": {"relaxation_and_ground_state": ["The learned potential PET-OMat, first guess at the structure, which DFT may not use (4 atoms): 8 s on 4 vCPUs (AMD EPYC).", "r²SCAN single point, 11 runs: from 7 s (4 atoms, 432 k-points, light settings) to 31 s (8 atoms, 256 k-points, spin-polarised, light settings) on 4 vCPUs (Intel Xeon), summing to 2.9 min.", "r²SCAN relaxation (4 atoms, 576 k-points, 8 steps): 27 s on 4 vCPUs (Intel Xeon).", "r²SCAN relaxation (4 atoms, 2,700 k-points, 6 steps): 10 s on 16 vCPUs (Intel Xeon).", "r²SCAN single point with band energies (4 atoms, 588 k-points, bands at 270 k-points): 17 s on 4 vCPUs (Intel Xeon).", "r²SCAN single point with density of states (4 atoms, 2,000 k-points): 24 s on 4 vCPUs (Intel Xeon).", "r²SCAN+SOC single point with density of states (4 atoms, 2,000 k-points): 14 s on 16 vCPUs (AMD EPYC).", "Together these used 23 vCPU-minutes."]}}